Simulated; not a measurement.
{"formula": "CaCuSi4O10", "space_group": "P4/ncc", "property": "refractive index and optical absorption", "method": {"name": "r²SCAN by independent particles, moved to HSE06's gap, without excitons, local fields, phonons or spin–orbit coupling", "program": "dft", "known_error": "We have no test on magnets, and in our tests on 54 other crystals with direct gaps over 1.2 eV, it missed the refractive index measured below the gap by 3% on average."}, "notes": ["In a magnet one shift for all transitions is crude, and those within an ion's own shell, which colour many such crystals, are missing.", "The onsets share the error of HSE06's gap. In our tests on nine magnetic oxides of copper, HSE06's gap was always wider than the measured one, by 1.4 eV on average.", "The remaining notes are on the crystal's structure and ground state.", "r²SCAN can choose the wrong magnetic order, or give one to a crystal that really has none."], "caution": "Some of these results are doubtful; see the notes after them.", "structure": {"origin_choice": 2, "cell": {"a": 7.306, "c": 15.155}, "sites": [["Ca", "4b", 0.75, 0.25, 0], ["Cu", "4c", 0.25, 0.25, 0.082], ["Si", "16g", 0.0022, 0.0731, 0.3531], ["O", "8f", 0.5391, 0.4609, 0.25], ["O", "16g", 0.003, 0.7072, 0.6258], ["O", "16g", 0.0068, 0.1486, 0.0816]], "relaxed_in": "r²SCAN", "starting_structure": "a measured one from the Crystallography Open Database"}, "values": {"refractive_index_at_long_wavelengths": 1.57, "electronic_permittivity": 2.48, "refractive_index_at_589_nm": 1.59, "refractive_index_at_589_nm_by_polarisation": {"across c": 1.6, "along c": 1.56}, "birefringence_at_long_wavelengths": 0.03, "birefringence_at_589_nm": 0.033, "abbe_number": 74, "onset_of_direct_absorption_at_1_per_μm_eV": 5.36, "onset_above_band_gap_eV": 0.67, "onset_of_direct_absorption_at_10_per_μm_eV": 6.38, "direct_absorption_at_589_nm_per_μm": 0, "efficiency_of_an_ideal_solar_cell_0.5_μm_thick_by_direct_absorption_percent": 0.0}, "measured": ["Measured: refractive index 1.636 (cuprorivaite, at 589 nm).", "Measured: refractive index 1.633 (cuprorivaite, at 589 nm, in the basal plane).", "Measured: refractive index 1.605 (Egyptian blue, single crystal, at 589 nm, along c).", "Measured: refractive index 1.635 (Egyptian blue, single crystal, at 589 nm, in the basal plane).", "Measured: refractive index 1.6053 (tetragonal, at 589 nm, along c)."], "ground_state": {"method": "r²SCAN", "program": "dft", "energy_above_hull_meV_per_atom": 12, "magnetic_order": "ferromagnetic", "kind_of_order_is_decided_in_this_method": false}, "notes_on_the_results": {"notes": ["Every transition is moved up by 2.50 eV, which makes the least direct gap 5.36 eV, as in HSE06. The band gap in HSE06 is 4.69 eV, and without a phonon or the flip of a spin nothing is absorbed between the two.", "The transition across r²SCAN's least direct gap, at Γ, is weak: its Kane energy 2|p|²/m is 0.04 eV, as a mean over polarisations (0.06 across c and 0.00 along c). Several states lie at each end, and the Kane energy is summed over those at one end. The first transition at that point whose mean Kane energy is 1 eV or more lies 1.61 eV higher.", "Some polarisation reaches 1 per μm at 5.36 eV, but from 5.86 to 6.17 eV none does, and only at 8.08 eV do they all. By axis, it is first reached at 5.36 eV across c and 8.08 eV along c. In between, the strongest absorption falls back to 0.00 per μm, at 5.96 eV.", "Up to 12 eV, the mean ε₂, smoothed, has peaks of 0.70 at 6.5 eV, 0.53 at 7.0 eV, 0.51 at 7.5 eV and 0.39 at 8.1 eV.", "A weaker band lies below the main absorption, and the onset at 1 per μm may be either's.", "The remaining notes are on the crystal's structure and ground state.", "The magnetic order is undecided, since the lowest states are too close to rank with confidence.", "Without a U, the gap in r²SCAN of a compound with moments on an open d shell can be several times too narrow."]}, "run_times": {"this_property": ["HSE06 single point with band energies (64 atoms, 8 k-points, bands at 4 k-points, spin-polarised): 92 s on 32 vCPUs (AMD EPYC).", "r²SCAN single point with independent-particle optics, 2 runs (64 atoms, 75 k-points, spin-polarised): 1.7 min (1 k-point for the optics, 116 empty bands) and 29 min (198 empty bands) on 16 vCPUs (AMD EPYC).", "Together these used 9.0 vCPU-hours."]}}